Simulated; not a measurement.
{"material": "amorphous C₄₈H₂₇B₂₅ at 2.007 g/cm³", "nominal_atomic_percent": {"B": 25.0, "C": 48.0, "H": 27.0}, "how_its_cells_were_made": "Learned potentials (NEPs) cooled 6 melts of about 123 atoms (starting temperature 3500 to 4000 K) at 7.7 to 540 K/ps, at the stated density. Of several coolings of each, the amorphous one of lowest energy was annealed by the learned potential PET-MAD. The amorphous ones were 6 from NEP89. VASP, in r²SCAN+rVV10 without spin, then relaxed each glass's atoms at 0 K. Springs hindered gas molecules from forming while it was hot. The density is an input. So fast a quench leaves far more dangling bonds than a real film has, and the composition may really crystallise or unmix.", "cell": "Number 3 of 6. One cell's values scatter about the glass's.", "atoms_in_the_cell": {"B": 30, "C": 59, "H": 34}, "structure": {"method": "A learned potential's quench, last relaxed in r²SCAN+rVV10 by our DFT code.", "cubic_cell_side_angstrom": 9.594, "positions_angstrom": {"B": [[4.6, 3.99, 8.63], [5.56, 5.94, 9.02], [7.84, 8.78, 8.52], [1.02, 2.86, 1.99], [3.07, 9.15, 8.63], [3.92, 0.06, 6.21], [6.18, 4.88, 6.6], [1.53, 4.59, 5.15], [6.83, 1.18, 6.97], [5.55, 2.96, 4.77], [2.86, 1.06, 2.87], [4.06, 0.87, 3.96], [6.55, 0.7, 9.45], [2.26, 6.31, 7.27], [2.98, 6.21, 0.35], [9.43, 2.3, 8.5], [7.04, 6.61, 7.99], [4.46, 0.32, 2.4], [4.81, 1.78, 0.98], [0.5, 6.85, 1.01], [6.25, 2.4, 2.3], [7.29, 7.08, 5.26], [0.06, 5.46, 8.76], [0.42, 2.5, 6.09], [1.23, 4.34, 1.09], [9.53, 7.46, 4.47], [8.09, 7.34, 2.29], [6.47, 6.07, 3.69], [7.22, 5.91, 0.08], [5.32, 8.72, 7.89]], "C": [[6.61, 0.04, 8.06], [0.63, 8.12, 8.36], [3.5, 3.72, 0.18], [0.09, 5.3, 0.95], [2.57, 5.27, 4.19], [2.01, 7.38, 0.81], [7.38, 1.0, 5.54], [9.42, 7.98, 2.03], [5.12, 8.06, 4.45], [9.24, 5.96, 4.02], [6.8, 4.6, 3.38], [4.53, 6.44, 0.57], [3.46, 2.48, 0.98], [8.41, 4.86, 0.39], [4.96, 5.09, 7.65], [6.67, 0.01, 1.28], [7.34, 6.0, 6.5], [0.56, 4.61, 7.57], [3.74, 8.65, 7.36], [9.25, 9.25, 8.3], [5.64, 7.25, 7.88], [6.13, 3.46, 6.06], [3.11, 2.45, 7.14], [1.43, 5.21, 6.62], [4.14, 2.13, 4.92], [8.01, 7.31, 9.11], [5.77, 0.93, 2.1], [6.39, 8.37, 5.2], [3.94, 8.62, 1.74], [3.78, 1.58, 6.2], [0.57, 0.97, 6.48], [6.26, 2.6, 7.19], [9.28, 2.51, 0.52], [2.62, 9.39, 4.13], [0.6, 8.21, 3.25], [9.54, 0.92, 7.84], [7.15, 9.55, 4.73], [2.58, 4.7, 0.51], [1.92, 8.61, 3.07], [6.81, 3.07, 0.93], [4.88, 7.83, 1.02], [9.47, 6.97, 8.98], [0.13, 3.28, 7.39], [2.64, 8.2, 1.9], [5.99, 2.11, 9.56], [7.98, 6.79, 3.83], [4.63, 6.46, 7.37], [2.4, 2.11, 1.88], [3.46, 7.21, 6.86], [0.91, 3.16, 4.75], [4.07, 9.1, 4.72], [5.67, 2.89, 8.41], [8.2, 3.44, 0.56], [0.21, 2.75, 3.39], [6.19, 8.21, 1.07], [1.79, 8.53, 9.32], [7.24, 7.2, 0.97], [5.79, 3.48, 3.33], [5.18, 6.89, 3.76]], "H": [[3.5, 3.47, 7.08], [1.64, 0.74, 6.55], [7.68, 0.02, 1.67], [7.55, 9.52, 3.72], [0.14, 0.21, 5.83], [7.95, 1.83, 5.12], [9.02, 1.55, 0.97], [3.55, 7.16, 5.77], [0.1, 5.53, 3.15], [9.59, 7.69, 5.64], [6.24, 4.01, 0.93], [9.45, 8.82, 1.34], [1.92, 0.08, 4.89], [9.55, 1.67, 3.5], [3.53, 0.54, 9.12], [3.05, 2.06, 8.15], [2.6, 4.86, 3.18], [8.85, 3.25, 3.32], [1.86, 2.59, 4.66], [4.29, 6.53, 3.25], [2.28, 6.24, 8.51], [7.51, 4.34, 4.17], [2.06, 2.63, 6.88], [2.42, 6.35, 4.13], [4.81, 3.81, 2.95], [4.7, 5.78, 1.43], [8.26, 5.42, 6.41], [7.43, 4.63, 2.5], [3.54, 3.01, 4.63], [1.39, 9.37, 0.3], [6.08, 8.62, 6.21], [3.56, 5.13, 4.64], [9.13, 5.23, 4.82], [1.04, 7.84, 7.36]]}}, "density": {"method": "It's an input.", "g_per_cm3": 2.01}, "pressure": {"method": "The static pressure at that density, in r²SCAN+rVV10 by our DFT code.", "known_error": "It was within 1.5 GPa of VASP's in 19 films. It depends on the quench, and isn't a prediction of a deposited film's stress.", "gpa": 5.6}, "thermal_conductivity": {"method": "Calculated by the harmonic theory of Allen and Feldman, in r²SCAN+rVV10 without spin, by our plane-wave PAW DFT code. That relaxed the cell's atoms again at its volume, to 0.003 eV/Å, and found its force constants by perturbation theory, at 500 eV and the k-point (¼, ¼, ¼). They were interpolated to 4×4×4 wavevectors. The long-ranged forces of the Born charges are left out in this cell, where the filled and empty levels at that k-point, which may be a defect's, lie within 0.5 eV, and the levels there are smeared by 0.05 eV. A mode's diffusivity sums its couplings to the others by the heat flux, and we gave that sum's delta function a Gaussian's standard deviation of 2.4 meV, which is four spacings of the lower half of the modes. The modes have Bose–Einstein statistics, and the structure is frozen at every temperature. Anharmonicity, the long free paths of sound waves, any electrons' heat and a film's interfaces are left out.", "known_error": "It failed its check, and can read far too low. For 17 films of silicon nitride, silicon and carbon at room temperature, it gave a median 0.7 of the measured value, and 0.4 to 1.0 for eight in ten. It told them apart no better than one constant does. Hydrogenated silicon came out at a third of the measured value, and a bulk diamond-like carbon at under a tenth. Three carbon films read 0.8 to 1.5 at room temperature, and 0.4 to 0.9 at 100 K.", "cautions": ["Some of these results are doubtful; see the notes after them."], "at_300_k_w_per_m_k": 1.24, "along_x_y_and_z_at_300_k_w_per_m_k": [1.2, 1.45, 1.07], "by_temperature_w_per_m_k": {"100 K": 0.402, "150 K": 0.662, "200 K": 0.891, "250 K": 1.08, "300 K": 1.24, "400 K": 1.47, "500 K": 1.62, "600 K": 1.72}, "notes_on_the_results": {"cautions": ["In this cell, halving or doubling the Gaussian changes the value at 100 K by 14%."]}}, "run_times": ["r²SCAN+rVV10 relaxation, perturbation theory and Allen–Feldman sums in our DFT code (123 atoms): 433 s on 16 vCPUs (AMD EPYC)."]}